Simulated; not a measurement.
{"formula": "Na2SnSe3", "space_group": "C2/m", "property": "Mössbauer parameters", "of": {"nucleus": "119Sn"}, "method": {"name": "r²SCAN+rVV10", "program": "dft", "known_error": "In our tests its isomer shifts missed 27 measured ones by 0.12 mm/s on average, and its splittings were typically a quarter off, and too large for tin(II)."}, "notes": ["The parameters are for atoms at rest. Velocities are for the γ ray of 23.87 keV. The splitting has the sign of eQVzz, for the excited level's tabulated quadrupole moment Q of −132 mb (Stone, IAEA, INDC(NDS)-0833, 2021).", "The isomer shift is against CaSnO₃ or SnO₂, from the density at the nucleus by a straight line that is fitted to the measured shifts of 27 sites. How well it ranks similar crystals hasn't been tested.", "Spin–orbit coupling is left out, which can move the gradients at and beside Sn. In our tests it moved some heavy elements' by next to nothing, and Bi's in Bi₂Se₃ by over half.", "The remaining notes are on the crystal's structure and ground state.", "The gap in r²SCAN+rVV10 is typically 20 to 30% too narrow, by our tests."], "structure": {"cell": {"a": 6.952, "b": 12.053, "c": 7.275, "beta": 108.67}, "sites": [["Na", "2a", 0, 0, 0], ["Na", "2d", 0, 0.5, 0.5], ["Na", "4g", 0, 0.3419, 0], ["Sn", "4h", 0, 0.1681, 0.5], ["Se", "4i", 0.2156, 0, 0.7238], ["Se", "8j", 0.2433, 0.1803, 0.2742]], "relaxed_in": "r²SCAN+rVV10", "starting_structure": "a calculated one from the Alexandria database"}, "values": {"sites": {"Sn": {"isomer_shift_mm_per_s": 1.34, "quadrupole_splitting_mm_per_s": 0.06, "Vzz_1e21_V_per_m2": -0.74, "asymmetry": 0.12, "Vzz_axis": "towards a neighbouring Se"}}}, "ground_state": {"method": "r²SCAN+rVV10", "program": "dft", "energy_above_hull_meV_per_atom": 0, "magnetic_order": "none"}, "notes_on_the_results": {"notes": ["By Löwdin's projections, Sn's valence shell holds 1.24 s and 2.05 p electrons, of which the p orbital along the axis of Vzz holds 0.68 electrons, and the two across it 0.68 each on average. These counts move charge from anions to cations, so they compare only between sites with like neighbours, and to about 0.03 electron. In our tests an imbalance of under 0.2 electron followed the gradient poorly. In a few test crystals an s electron was worth about +3.6 mm/s of shift, and a p electron −0.4."]}, "run_times": {"this_property": ["r²SCAN+rVV10 single point with electric field gradients (12 atoms, 135 k-points): 8 s on 16 vCPUs (Intel Xeon).", "r²SCAN+rVV10 single point (12 atoms, 135 k-points): 31 s on 16 vCPUs (Intel Xeon).", "Together these used 10 vCPU-minutes."]}}